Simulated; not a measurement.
{"kind": "the pinning of a ferroelectric domain wall by a point defect", "material": "ZrO₂", "phase": "the polar orthorhombic phase (Pca2₁), with its long axis a, its polar and spacer layers of oxygen stacked along b, and its polar axis c. Its non-polar parent is taken as the cubic fluorite", "condition": "on its own relaxed lattice", "wall": "180° wall on (100), with the tetragonal pattern reversed and the polar layers in register", "domains": "B is A under the operation (a,b,−c) about a cation's site of the cubic fluorite. The tetragonal pattern is the oxygen columns' alternating shift along a.", "route": "As the wall moves, the threefold oxygens pass through the cations' plane, into the next tetrahedron along c.", "defect": "a vacancy of O, with a charge of +2", "site": "at (0.25, 0.25, 0.25) of the non-polar parent's cell. The oxygen's site has 4 cation neighbours in A and 4 in B", "method": "Plane-wave PAW DFT at 0 K, with no applied field and no zero-point energy, in our DFT code, whose builds are named with the runs below. The main method is r²SCAN+rVV10, on whose forces the structures were relaxed. The periodic cell has 192 sites and two walls, and is 42 Å long. Its vectors are held at the clean cell's, midway through a step. The defect repeats every 7.2 Å along the wall, one to 51 Å², and every energy is for that area. A uniform background balances its charge, with no correction. Its images make a charged sheet, whose field can attract a wall that is more polarisable than a domain. One wall was put at 6 places, 2.6 Å apart. At each, the defect began on its own site, wherever the switching had carried that, and its diffusion wasn't searched. Deep in a domain the defect lies 10.6 Å or more from either wall. Each time DFT relaxed it, the learned potential PET-MAD then relaxed 11 shaken copies, and DFT tried the lowest other forms that it found, and those from the wall's other places, if any. PET-MAD also relaxed up to 20 starts each time with one nearby oxygen moved by about 1 Å. DFT tried up to three low forms from those, and any like forms from the other places, short of a hop, which lowered none of the structures. A wall's stated distance leaves out any slide or lean of under a fifth of a step. At its lowest place, the host's moves and any empty site count from a clean cell whose wall lies only about there, which can shift them by 0.1 Å or more. A climbing elastic band joins each place to the next. It began on the clean wall's path, and on another too where PET-MAD found a lower one from other orders of the moving rows. The values in r²SCAN, PBEsol, LDA and HSE06 are single points on the main method's structures, stretched to each one's own lattice, which tend to agree better than separate relaxations would. Our DFT code's energies are on a shifted 2×2×1 k-mesh, at a cutoff of 540 eV (510 in HSE06). Its search for lower electronic states was on for each of those points, which were closed shells, without spin.", "numerical_checks": "For 55 cases in AlN, GaN and ZnO, a cell of 1.5 or 2 times the area, with longer columns, changed 54 bindings by 0.012 eV on average (7% of their mean size, and 0.15 eV at most, though some under 0.04 eV rose by half or more), and one by 0.22 eV, or 46% (GaN's N vacancy with a charge of +3, which took another form in the wider cell). But the barrier through the defect, less the clean wall's, fell in 46 of the 47 that have one, on average by about 100% of its mean size, and in nine enough to change its sign. For three defects in PbTiO₃, at 2.25 times the area, those two changes were 27% and 87%. For six at HfO₂'s Pbca wall, at twice the area, they were 7% and 104%, and for a charged vacancy the second changed sign. At another of HfO₂'s (010) walls three bindings fell by 8 to 38%, most for a charged vacancy that had held the wall partway through a step. So barriers, and such bindings, hold only for the cell that is named. Other walls of fluorites, and the niobates, hadn't been compared so. In 16 cases VASP's bindings on the same structures differed by 4% on average. Three times as many shaken copies changed none of 15 defects in AlN, HfO₂ and PbTiO₃ by over 1 meV, but shakes can miss a lower form altogether. Only fluorites can have had such starts, and the method says if they did. ", "series": ["The 180° wall on (100), with the tetragonal pattern reversed and the polar layers in register, moving so that the threefold oxygens pass through the cations' plane, into the next tetrahedron along c, in ZrO₂, on its own relaxed lattice, with a defect at (0.25, 0.25, 0.25) of the non-polar parent's cell, in a supercell of 192 sites, changing the defect", "The 180° wall on (100), with the tetragonal pattern reversed and the polar layers in register, moving so that the threefold oxygens pass through the cations' plane, into the next tetrahedron along c, with a vacancy of O, with a charge of +2, at (0.25, 0.25, 0.25) of the non-polar parent's cell, in a supercell of 192 sites, changing the crystal"], "lab_check": "No measured wall energy, barrier or binding energy was found for HfO₂ or ZrO₂, so these values are unchecked. Of the first twelve 180° walls calculated in Hf₀.₅Zr₀.₅O₂, the main method's lowest is the one that is locally Pbca, which is the one that has been imaged (PMC8814215). That is a weak test, since earlier calculations agree. A preprint's line scans find more La at two of HfO₂'s walls than in the domains (arXiv:2603.15041), and our mark, set beforehand, was that La paired with a vacancy binds by over 0.05 eV at more than half of the walls. It does so at four of the six that were calculated, one of them by only 0.07 eV, and the other two give no binding, since the vacancy hops. That too is weak, as it tests only a sign, and our rule for telling a hop was settled after those runs.", "doubts": ["Some of these results are doubtful; see the notes after them."], "frame": "The wall lies in the xy plane, with the domain A above it and B below, and a step moves it upwards, so that B grows. From the non-polar parent, A's cations are shifted against its anions towards +x, and B's towards −x, and at a 90° wall both towards +z as well. A row is a line of atoms along x.", "meanings": "The binding energy is how far the lowest of the wall's places lies below the defect deep in the domain that it prefers. It's about zero or negative for a defect that repels the wall. It's counted from the named site, and another may be far lower even in a domain. The highest climb is the largest rise from any place to a later one as the wall passes, where steps beyond those calculated are taken to have the clean barrier.", "binding_energy_eV": {"r²SCAN+rVV10": 0.313, "r²SCAN": 0.358, "PBEsol": 0.311, "LDA": 0.264, "HSE06": 0.398}, "energy_deep_in_B_less_that_deep_in_A_eV": {"r²SCAN+rVV10": -0.002, "r²SCAN": 0.0, "PBEsol": -0.007, "LDA": -0.013, "HSE06": -0.001}, "clean_wall's_barrier_eV": {"r²SCAN+rVV10": 0.077, "r²SCAN": 0.071, "PBEsol": 0.086, "LDA": 0.103, "HSE06": 0.079}, "highest_climb_to_pass_the_defect_upwards_and_downwards_eV": {"r²SCAN+rVV10": [0.39, 0.392], "r²SCAN": [0.43, 0.429], "PBEsol": [0.397, 0.404], "LDA": [0.374, 0.38], "HSE06": [0.476, 0.478]}, "as_the_wall_passes": {"energies_eV": {"r²SCAN+rVV10": [0.0, -0.033, -0.005, -0.315, 0.043, -0.208, -0.203, -0.315, -0.006, -0.033, 0.061, 0.002, -0.002], "r²SCAN": [0.0, -0.039, -0.027, -0.358, -0.017, -0.305, -0.278, -0.358, -0.027, -0.041, 0.049, 0.0, 0.0], "PBEsol": [0.0, -0.02, 0.007, -0.317, 0.028, -0.225, -0.211, -0.318, 0.007, -0.022, 0.071, 0.007, -0.007], "LDA": [0.0, -0.002, 0.05, -0.275, 0.098, -0.132, -0.138, -0.277, 0.05, -0.002, 0.097, 0.013, -0.013], "HSE06": [0.0, -0.04, -0.024, -0.397, -0.042, -0.388, -0.337, -0.399, -0.023, -0.043, 0.052, 0.001, -0.001]}}, "in_r²SCAN+rVV10": {"clean_wall_energy_mJ_per_m2": 232, "single_domain": {"lattice_Å": {"a": 5.271, "b": 5.06, "c": 5.083}, "change_of_polarisation_as_the_wall_passes_by_Berry_phases_µC_per_cm2": 132.8}, "deep_in_A": {"a vacancy of O": {"distances_of_the_nearest_counter_ions_from_the_empty_site_Å": [2.3, 2.32, 2.42, 2.47]}, "furthest_move_of_a_host_atom": "Zr, by 0.32 Å"}, "deep_in_B": {"a vacancy of O": {"distances_of_the_nearest_counter_ions_from_the_empty_site_Å": [2.29, 2.32, 2.42, 2.48]}, "furthest_move_of_a_host_atom": "Zr, by 0.34 Å"}, "at_the_lowest_of_the_wall's_places": {"a vacancy of O": {"distances_of_the_nearest_counter_ions_from_the_empty_site_Å": [2.31, 2.38, 2.39, 2.4]}, "furthest_move_of_a_host_atom": "O, by 0.65 Å"}}, "from_the_last_filled_level_to_the_first_empty_one_on_the_k-mesh_deep_in_A_deep_in_B_and_at_the_lowest_place_eV": {"about": "The charged sheet bends the bands across this cell, which can narrow these by 1 eV or more, and in a squat cell its images can widen them. So they're neither the crystal's gap nor a lone defect's level.", "r²SCAN+rVV10": [2.55, 2.32, 2.52], "HSE06": [3.49, 3.25, 3.46], "with_the_walls_and_no_defect": {"r²SCAN+rVV10": 4.28, "HSE06": 5.4}}, "structure_in_r²SCAN+rVV10": {"about": "The atoms within 3.9 Å of the defect at the lowest of the wall's places, in Å from it.", "atoms": ["O -2.286 0.052 0.114", "O 0.051 0.244 2.278", "Zr 1.336 1.455 1.194", "O -0.500 2.252 0.487", "Zr -1.368 1.513 -1.223", "Zr -1.345 -1.123 1.627", "O 2.391 -0.004 0.096", "O 0.164 0.603 -2.311", "Zr 1.448 -1.065 -1.589", "O -0.717 -1.764 -1.760", "O -0.595 -2.769 0.738", "O 2.015 2.450 -0.607", "O 1.672 -2.911 -0.676", "O 2.035 -2.040 2.004", "O -2.401 0.235 -2.630", "O 2.564 0.370 2.729", "O 2.673 0.472 -2.623", "O -2.538 0.337 2.803"]}, "notes_on_the_results": {"doubts": ["At 1 of its places the flat wall was no minimum, and all or part of it moved with no barrier."]}, "run_times": ["r²SCAN+rVV10 relaxation of the unit cell in our DFT code, with starts or steps proposed by the learned potential PET-MAD, and its Berry phases (12 atoms): 42 s on 8 vCPUs (AMD EPYC).", "r²SCAN+rVV10 relaxations and elastic bands of a clean wall in our DFT code, with starts or steps proposed by the learned potential PET-MAD and a rough term for long-range fields (96 atoms): 1,912 s on 16 vCPUs (Intel Xeon).", "r²SCAN+rVV10 single points in our DFT code, with a search for lower electronic states, 3 runs (96 to 192 atoms): 589 to 2,697 s each on 16 vCPUs (Intel Xeon).", "r²SCAN+rVV10 relaxations and elastic bands of the clean wall in the defect's cell, in our DFT code, with starts or steps proposed by the learned potential PET-MAD (192 atoms): 2,374 s on 32 vCPUs (AMD EPYC).", "r²SCAN+rVV10 relaxations of the defect with the wall at one place, in our DFT code, with starts or steps proposed by the learned potential PET-MAD, 8 runs (191 atoms): 353 to 1,286 s each on 16 vCPUs (AMD EPYC, Intel Xeon).", "r²SCAN+rVV10 relaxations in our DFT code, where the defect's forms at the wall's places differed, from each other's: 18 s on 16 vCPUs (Intel Xeon).", "a search by the learned potential PET-MAD for forms of the defect with one anion moved far, and r²SCAN+rVV10 relaxations in our DFT code of any low ones, 8 runs (191 atoms): 168 to 483 s each on 16 vCPUs (AMD EPYC, Intel Xeon).", "r²SCAN+rVV10 elastic bands of one step of the wall, in our DFT code, with starts or steps proposed by the learned potential PET-MAD, 5 runs (191 atoms): 969 to 2,239 s each on 16 vCPUs (AMD EPYC, Intel Xeon).", "r²SCAN relaxation of the unit cell in our DFT code, with starts or steps proposed by the learned potential PET-MAD, and its Berry phases (12 atoms): 49 s on 8 vCPUs (AMD EPYC).", "r²SCAN single points in our DFT code, with a search for lower electronic states, 2 runs (191 to 192 atoms): 1,275 to 5,673 s each on 16 vCPUs (Intel Xeon).", "PBEsol relaxation of the unit cell in our DFT code, with starts or steps proposed by the learned potential PET-MAD, and its Berry phases (12 atoms): 51 s on 8 vCPUs (AMD EPYC).", "PBEsol single points in our DFT code, with a search for lower electronic states, 2 runs (191 to 192 atoms): 203 to 479 s each on 16 vCPUs (AMD EPYC, Intel Xeon).", "LDA relaxation of the unit cell in our DFT code, with starts or steps proposed by the learned potential PET-MAD, and its Berry phases (12 atoms): 42 s on 8 vCPUs (AMD EPYC).", "LDA single points in our DFT code, with a search for lower electronic states, 2 runs (191 to 192 atoms): 201 to 531 s each on 16 vCPUs (AMD EPYC, Intel Xeon).", "HSE06 relaxation of the unit cell in our DFT code, with starts or steps proposed by the learned potential PET-MAD (12 atoms): 51 s on 8 vCPUs (AMD EPYC).", "HSE06 single points in our DFT code, with a search for lower electronic states, 2 runs (191 to 192 atoms): 3,836 to 6,007 s each on 32 vCPUs (AMD EPYC, Intel Xeon)."]}